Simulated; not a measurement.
{"formula": "YRh6Si4", "space_group": "P-6m2", "property": "relaxed structure and formation energy", "method": {"name": "r²SCAN", "program": "dft", "known_error": "On alloys and other crystals with few anions or none in our tests, it missed measured formation enthalpies by 0.05 eV per atom and volumes by 1.5% on average. Its competing phases and elements may have used any of our builds. Put on one zero, their energies agreed within 0.13 meV per atom in nine of ten, but about one magnetic run in fifty ended in another state."}, "notes": ["A learned potential took the relaxation's first steps, and DFT finished it. No distortion of lower symmetry was looked for, except any that an order of spins or orbitals brings, so the crystal may be unstable against one.", "The hull is built from a list of measured and predicted phases of these elements, in the same method. Most of those were relaxed by a learned potential and then loosely by DFT, which in a few left the potential's cell as it was.", "In our tests the cohesive energies of 22 transition metals missed by 0.4 eV per atom on average, and a compound carries its elements' errors in proportion.", "The states at the Fermi level are averaged over about 0.1 eV.", "A label such as Rh1 counts that element's sites, in the structure's order.", "The formation energy is relative to hcp Y (ferromagnetic in r²SCAN, unlike the real metal; the moments lower that metal by about 40 meV per Y atom), fcc Rh and diamond Si.", "Our list of phases has no other structure of this formula, so none was compared."], "values": {"formation_energy_eV_per_atom": -1.048, "energy_above_hull_meV_per_atom": 0, "cohesive_energy_eV_per_atom": 6.09, "band_gap_eV": 0.0, "states_at_fermi_level_per_eV_per_atom": 0.33, "unenhanced_sommerfeld_coefficient_mJ_per_K2_per_mol_of_atoms": 0.77, "density_g_per_cm3": 8.6, "volume_Å3_per_atom": 14.37, "magnetic_order": "none", "dimensions_of_bonding": 3, "is_polar": false, "nearest_neighbours_Å": {"Rh–Si": 2.41, "Y–Rh": 3.05}, "neighbours": {"Y": "6 Rh at 3.05 Å and 6 Si at 3.06 Å", "Rh1": "5 Si (1 at 2.41 and 4 at 2.48 Å) and 6 Rh (2 at 2.80 and 4 at 2.84 Å)", "Rh2": "4 Si (2 at 2.41 and 2 at 2.49 Å), 6 Rh (2 at 2.82 and 4 at 2.84 Å) and 2 Y at 3.05 Å", "Si1": "9 Rh (3 at 2.41 and 6 at 2.49 Å) [tricapped trigonal prism]", "Si2": "6 Rh (2 at 2.41 and 4 at 2.48 Å), 2 Si at 2.78 Å and 2 Y at 3.06 Å"}, "shortest_distances_of_other_pairs_Å": {"Y–Y": 3.76}, "lowest_mixture_of_other_formulas": [{"formula": "Y2Rh12Si7", "space_group": "P-3", "share_of_atoms": 0.545, "formation_energy_eV_per_atom": -1.022, "structure_is_from": "Alexandria"}, {"formula": "Rh3Si2", "space_group": "P-3m1", "share_of_atoms": 0.26, "formation_energy_eV_per_atom": -0.858, "structure_is_from": "the Materials Project"}, {"formula": "YRh2Si2", "space_group": "I4/mmm", "share_of_atoms": 0.195, "formation_energy_eV_per_atom": -1.194, "structure_is_from": "the Materials Project"}], "energy_above_that_mixture_meV_per_atom": -35}, "structure": {"cell": {"a": 6.966, "c": 3.762}, "sites": [["Y", "1a", 0, 0, 0], ["Rh", "3j", 0.5328, 0.4672, 0], ["Rh", "3k", 0.1986, 0.8014, 0.5], ["Si", "1c", "1/3", "2/3", 0], ["Si", "3k", 0.7995, 0.2005, 0.5]], "relaxed_in": "r²SCAN", "before_relaxation": {"source": "a calculated one from the Alexandria database", "space_group": "P-6m2", "cell": {"a": 7.031, "c": 3.78}, "sites": [["Y", "1a", 0, 0, 0], ["Rh", "3j", 0.533, 0.467, 0], ["Rh", "3k", 0.198, 0.802, 0.5], ["Si", "1c", "1/3", "2/3", 0], ["Si", "3k", 0.8001, 0.1999, 0.5]]}}, "notes_on_the_results": {"notes": ["The relaxed crystal is itself among the listed phases, one from Alexandria.", "No lower state came from starting with parallel spins."]}, "run_times": {"relaxation_and_ground_state": ["The learned potential PET-MAD, first guess at the structure, which DFT may not use (11 atoms): 15 s on 4 vCPUs (AMD EPYC).", "r²SCAN single point, 5 runs (11 atoms): from 9 s (250 k-points, light settings) to 18 s (250 k-points, spin-polarised, light settings) on 4 vCPUs (AMD EPYC), summing to 76 s.", "r²SCAN relaxation (11 atoms, 270 k-points, 5 steps): 31 s on 4 vCPUs (AMD EPYC).", "r²SCAN relaxation (11 atoms, 637 k-points, 4 steps): 13 s on 16 vCPUs (AMD EPYC).", "r²SCAN single point with band energies (11 atoms, 396 k-points, bands at 148 k-points): 14 s on 16 vCPUs (AMD EPYC).", "Together these used 15 vCPU-minutes."]}}